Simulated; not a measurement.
{"formula": "CaY5Ag6", "space_group": "Cmmm", "property": "relaxed structure and formation energy", "method": {"name": "r²SCAN", "program": "dft", "known_error": "On alloys and other crystals with few anions or none in our tests, it missed measured formation enthalpies by 0.05 eV per atom and volumes by 1.5% on average. Its competing phases and elements may have used any of our builds. Put on one zero, their energies agreed within 0.13 meV per atom in nine of ten, but about one magnetic run in fifty ended in another state."}, "notes": ["A learned potential took the relaxation's first steps, and DFT finished it. No distortion of lower symmetry was looked for, except any that an order of spins or orbitals brings, so the crystal may be unstable against one.", "The hull is built from a list of measured and predicted phases of these elements, in the same method. Most of those were relaxed by a learned potential and then loosely by DFT, which in a few left the potential's cell as it was.", "In our tests the cohesive energies of 22 transition metals missed by 0.4 eV per atom on average, and a compound carries its elements' errors in proportion.", "The states at the Fermi level are averaged over about 0.1 eV.", "A label such as Y1 counts that element's sites, in the structure's order.", "The formation energy is relative to fcc Ca, hcp Y (ferromagnetic in r²SCAN, unlike the real metal; the moments lower that metal by about 40 meV per Y atom) and fcc Ag.", "Our list of phases has no other structure of this formula, so none was compared."], "values": {"formation_energy_eV_per_atom": -0.316, "energy_above_hull_meV_per_atom": 5, "cohesive_energy_eV_per_atom": 3.64, "band_gap_eV": 0.0, "states_at_fermi_level_per_eV_per_atom": 0.6, "unenhanced_sommerfeld_coefficient_mJ_per_K2_per_mol_of_atoms": 1.42, "density_g_per_cm3": 6.54, "volume_Å3_per_atom": 23.94, "magnetic_order": "none", "dimensions_of_bonding": 3, "is_polar": false, "nearest_neighbours_Å": {"Y–Ag": 3.09, "Ca–Ag": 3.19}, "neighbours": {"Ca": "8 Ag (4 at 3.19 and 4 at 3.20 Å) and 6 Y (4 at 3.62 and 2 at 3.64 Å)", "Y1": "8 Ag (4 at 3.10 and 4 at 3.18 Å), 4 Y at 3.62 Å and 2 Ca at 3.64 Å", "Y2": "8 Ag (2 at 3.12, 4 at 3.16 and 2 at 3.18 Å), 2 Ca at 3.62 Å and 4 Y at 3.64 Å", "Y3": "8 Ag (2 at 3.09, 2 at 3.10 and 4 at 3.13 Å) and 6 Y (2 at 3.62, 2 at 3.63 and 2 at 3.64 Å)", "Ag1": "6 Y (4 at 3.10 and 2 at 3.18 Å), 2 Ca at 3.19 Å and 5 Ag (1 at 3.50 and 4 at 3.66 Å)", "Ag2": "7 Y at 3.09 to 3.18 Å, 1 Ca at 3.20 Å and 6 Ag at 3.55 to 3.69 Å"}, "lowest_mixture_of_other_formulas": [{"formula": "YAg", "space_group": "Pm-3m", "share_of_atoms": 0.833, "formation_energy_eV_per_atom": -0.323, "structure_is_from": "the Materials Project"}, {"formula": "CaAg", "space_group": "Pnma", "share_of_atoms": 0.167, "formation_energy_eV_per_atom": -0.308, "structure_is_by_analogy": true}], "energy_above_that_mixture_meV_per_atom": 5}, "structure": {"cell": {"a": 5.127, "b": 15.38, "c": 7.286}, "sites": [["Ca", "2a", 0, 0, 0], ["Y", "2d", 0, 0, 0.5], ["Y", "4i", 0, 0.3341, 0], ["Y", "4j", 0, 0.3338, 0.5], ["Ag", "4l", 0, 0.5, 0.2598], ["Ag", "8n", 0, 0.1702, 0.2531]], "relaxed_in": "r²SCAN", "before_relaxation": {"source": "a calculated one from the Alexandria database", "space_group": "Cmmm", "cell": {"a": 5.161, "b": 15.541, "c": 7.285}, "sites": [["Ca", "2a", 0, 0, 0], ["Y", "2d", 0, 0, 0.5], ["Y", "4i", 0, 0.334, 0], ["Y", "4j", 0, 0.3341, 0.5], ["Ag", "4l", 0, 0.5, 0.2579], ["Ag", "8n", 0, 0.1699, 0.2531]]}}, "notes_on_the_results": {"notes": ["The CaAg in the mixture lies 2 meV per atom below a measured form, which is in space group Cmcm (COD 1509163).", "The relaxed crystal is itself among the listed phases, one from Alexandria.", "No lower state came from starting with parallel or opposed spins."]}, "run_times": {"relaxation_and_ground_state": ["The learned potential PET-MAD, first guess at the structure, which DFT may not use (12 atoms): 14 s on 4 vCPUs (AMD EPYC).", "r²SCAN single point, 2 runs (12 atoms): 17 s (144 k-points, light settings) and 20 s (48 k-points, spin-polarised) on 4 vCPUs (AMD EPYC).", "r²SCAN single point, 9 runs (12 atoms): from 9 s to 15 s (both of those: 144 k-points, spin-polarised, light settings) on 16 vCPUs (AMD EPYC), summing to 1.8 min.", "r²SCAN relaxation, 2 runs (12 atoms, 4 steps): 13 s (144 k-points) and 17 s (320 k-points) on 16 vCPUs (AMD EPYC).", "r²SCAN single point with band energies (12 atoms, 160 k-points, bands at 152 k-points): 22 s on 16 vCPUs (AMD EPYC).", "Together these used 46 vCPU-minutes."]}}